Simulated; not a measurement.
{"formula": "V5S4", "space_group": "I4/m", "property": "pair of antisites", "of": {"defect": "S and V on each other's sites", "charge": 0}, "method": {"name": "r²SCAN supercell, relaxed in a fixed cell", "program": "dft", "known_error": "It wasn't checked against measurement; in seven tests a larger cell changed it by up to 0.34 eV, and may change it by more where the two atoms aren't neighbours or leave their sites."}, "notes": ["Those differ slightly, which adds to the error of any difference between the runs, and can by itself fail a check.", "Two nearby atoms of unlike elements, from among S and V, were exchanged in an antiferromagnetic supercell of 54 atoms that repeats every 9.6 Å, and all atoms were relaxed in the fixed cell.", "An element's sites are numbered in the order in which the structure lists them.", "The remaining notes are on the crystal's structure and ground state.", "r²SCAN can give a metal moments that are too large, or that the real one lacks, and can choose the wrong order."], "values": {"energy_to_exchange_two_nearby_atoms_eV": 5.56}, "structure": {"cell": {"a": 9.061, "c": 3.248}, "sites": [["V", "2a", 0, 0, 0], ["V", "8h", 0.3017, 0.3799, 0], ["S", "8h", 0.0641, 0.2697, 0]], "relaxed_in": "r²SCAN", "starting_structure": "a measured one from the Crystallography Open Database"}, "ground_state": {"method": "r²SCAN", "program": "dft", "energy_above_hull_meV_per_atom": 96, "magnetic_order": "antiferromagnetic"}, "notes_on_the_results": {"notes": ["The cheapest pair that stays exchanged is S–V1 (4.11 Å), whose exchange takes 5.56 eV.", "The mean distance to the atoms that were nearest to each site goes from 2.43 to 2.73 Å with V on S's site (6 V, which end at 2.38 to 3.06 Å) and from 2.61 to 2.83 Å with S on V1's site (8 V and 4 S, which end at 2.27 to 3.39 Å). The distances that shorten by 0.4 Å or more, to under 3.6 Å, are 1 S–V from 3.25 to 2.33 Å, 1 S–V from 3.25 to 2.60 Å, 2 S–V from 3.47 to 2.80 Å, 1 V–V from 4.02 to 3.46 Å, 1 S–S from 4.11 to 3.29 Å and 2 S–S from 4.11 to 3.41 Å. Besides, 1 S and 1 V move by 0.9 to 1.1 Å.", "The exchanged atoms' moments: V −1.6 μB, against −1.3 on its own site. Each is counted in a sphere whose size follows the atom's shortest bond, so part of a change can come from that. It has a net moment of 0.88 μB.", "A learned potential (PET-OMat) gave DFT its first guesses. It also pushed the atoms around this pair to look for other minima, and the lowest that it reached in that way led DFT to a higher form. Also relaxed: S–V1 (4.11 Å) from a pushed guess, 0.15 eV higher; S–V2 (4.02 Å), 1.22 eV higher; S–V2 (4.56 Å), 1.36 eV higher; S–V2 (4.57 Å), 1.58 eV higher. S–V2 (2.37 Å), S–V2 (2.44 Å), S–V2 (2.42 Å) and S–V1 (2.51 Å) don't count, since on relaxing one of the two atoms goes back to its own site. A further pair was relaxed only with that potential, which puts S–V2 (4.59 Å) higher, though it can misrank them. The relaxation kept any symmetry that the pair has, which may be all that stops its atoms from going back."]}, "run_times": {"this_property": ["The learned potential PET-OMat, relaxations of a supercell with an antisite pair, 2 runs (54 atoms): 37 s (4 defect positions) and 38 s (5 defect positions) on 16 vCPUs (Intel Xeon).", "r²SCAN relaxation in a fixed cell, 8 runs (54 atoms, 3×3×3 k-mesh, spin-polarised): from 92 s (5 steps) to 11 min (27 steps) on 16 vCPUs (AMD EPYC), summing to 52 min.", "r²SCAN single point, 5 runs (spin-polarised): from 46 s (18 atoms, 630 k-points) to 94 s (54 atoms, 3×3×3 k-mesh) on 16 vCPUs (AMD EPYC), summing to 6.4 min.", "r²SCAN single point (18 atoms, 81 k-points, spin-polarised): 26 s on 4 vCPUs (AMD EPYC).", "r²SCAN single point (54 atoms, 210 k-points, spin-polarised): 5.6 min on 32 vCPUs (AMD EPYC).", "r²SCAN relaxation in a fixed cell, 2 runs (54 atoms, 3×3×3 k-mesh, spin-polarised): 35 min (8 steps) and 78 min (24 steps) on 16 vCPUs (AMD EPYC).", "r²SCAN relaxation in a fixed cell (54 atoms, 3×3×3 k-mesh, spin-polarised, 7 steps): 53 min on 32 vCPUs (AMD EPYC).", "r²SCAN single point, with its SCF unconverged, 2 runs (54 atoms, 3×3×3 k-mesh, spin-polarised): 13 to 16 min each on 16 vCPUs (AMD EPYC).", "r²SCAN single point, 4 runs (54 atoms, 3×3×3 k-mesh, spin-polarised): 8.5 to 39 min each on 32 vCPUs, summing to 74 min.", "r²SCAN single point (54 atoms, 3×3×3 k-mesh, spin-polarised): 8.7 min on 16 vCPUs (AMD EPYC).", "r²SCAN relaxation in a fixed cell, with its SCF unconverged (54 atoms, 3×3×3 k-mesh, spin-polarised): 17 min on 16 vCPUs (AMD EPYC).", "Together these used 131 vCPU-hours.", "Its runs, timed or not, include those on the perfect crystal."]}}